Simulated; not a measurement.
{"formula": "Cu3SbSe4", "space_group": "I-42m", "property": "the band gap in LAK, TASK, mTASK or HLE17, semilocal stand-ins for a hybrid", "method": {"name": "a meta-GGA made for gaps, starting from the crystal as relaxed in r²SCAN", "program": "VASP 6.6.1", "settings": {"functional": "HLE17"}, "run_in": "HLE17", "in_general": "Each meta-GGA is self-consistent on the ground state's structure and magnetic order, without spin–orbit coupling. In our tests against measured gaps, mean errors for s–p semiconductors and wide-gap insulators were: TASK +0.1 and −0.5 eV, mTASK +0.4 and +0.5, LAK −0.2 and −2.4, HLE17 −0.3 and −1.7, and r²SCAN −0.6 and −2.5. All were low for oxides with empty d shells, and TASK averaged −0.7 in oxides and fluorides. VASP gives the levels, and our own scripts find the band edges. Any check in GPAW calls Libxc through a wrapper of our own for LAK and HLE17, and makes some of its PAW files afresh.", "caveats": ["HLE17's authors scaled its exchange and correlation empirically, partly to match semiconductors' measured band gaps, and this crystal may have been among those used."]}, "structure": {"cell": {"a": 5.664, "c": 11.286}, "sites": [["Cu", "2a", 0, 0, 0], ["Cu", "4d", 0, 0.5, 0.25], ["Sb", "2b", 0, 0, 0.5], ["Se", "8i", 0.2343, 0.2343, 0.1337]], "relaxed_in": "r²SCAN", "starting_structure": "a measured one from the Crystallography Open Database"}, "values": {"band_gap_in_HLE17_in_eV": 0, "excess_of_the_least_direct_gap_over_the_band_gap_in_HLE17_in_eV": null}, "notes_on_the_results": {"notes": ["Band gap in HLE17, by VASP, on the structure that r²SCAN gave: none, as the valence and conduction bands overlap, by at least 0.40 eV. The valence bands' top is at Γ, and the conduction bands' bottom at a point near k = (0.51, 0.49, 0.18). The bands cross or nearly do, for instance at Γ. It was run without spin, as the ground state has no moments, so a gap that needs moments, as a Mott insulator's does, would be missed. Here k is in the reciprocal axes of the conventional cell.", "Band gap in r²SCAN itself, by our DFT code in the ground state: none, as the valence and conduction bands overlap, by at least 0.48 eV. The valence bands' top is at Γ, and the conduction bands' bottom at a point near k = (0.51, 0.49, 0.13). The bands cross or nearly do, for instance at Γ."]}, "run_times": {"this_calculation": ["VASP, HLE17 ground state and band-edge search (8 atoms, 147 k-points): 9.5 min on 16 vCPUs (Intel Xeon)."]}}